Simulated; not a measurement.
{"formula": "LiTaO3", "space_group": "R3c", "property": "the band gap in LAK, TASK, mTASK or HLE17, semilocal stand-ins for a hybrid", "method": {"name": "a meta-GGA made for gaps, starting from the crystal as relaxed in r²SCAN", "program": "VASP 6.6.1", "settings": {"functional": "LAK"}, "run_in": "LAK", "in_general": "Each meta-GGA is self-consistent on the ground state's structure and magnetic order, without spin–orbit coupling. Against measured gaps, our mean signed errors for s–p semiconductors and for insulators over 4.5 eV were: TASK +0.1 and −0.5 eV, mTASK +0.4 and +0.5, LAK −0.2 and −2.4, HLE17 −0.3 and −1.7, and r²SCAN −0.6 and −2.5. All were low for oxides with empty d shells, and TASK averaged −0.7 in oxides and fluorides. VASP gives the levels, and our own scripts find the band edges. Any check in GPAW calls Libxc through a wrapper of our own for LAK and HLE17, and makes some of its PAW files afresh."}, "structure": {"cell": {"a": 5.136, "c": 13.8}, "sites": [["Li", "6a", 0, 0, 0], ["Ta", "6a", 0, 0, 0.2168], ["O", "18b", 0.0471, 0.3437, 0.2856]], "relaxed_in": "r²SCAN", "starting_structure": "a measured one from the Crystallography Open Database"}, "values": {"band_gap_in_LAK_in_eV": 4.6, "excess_of_the_least_direct_gap_over_the_band_gap_in_LAK_in_eV": 0.03}, "notes_on_the_results": {"notes": ["Band gap in LAK, by VASP, on the structure that r²SCAN gave: 4.60 eV, indirect, from a point near k = (0.01, 0.03, 0.47) to Γ. At their nearest, the two edges' k-points lie 0.22 Å⁻¹ apart. The least direct gap is 4.62 eV, at Γ. Here k is in the reciprocal axes of the conventional cell.", "Band gap in r²SCAN itself, by our DFT code in the ground state: 4.36 eV, indirect, from a point near k = (0.01, 0.03, 0.47) to Γ."]}, "run_times": {"this_calculation": ["VASP, LAK ground state and band-edge search (10 atoms, 108 k-points): 1.9 min on 16 vCPUs (AMD EPYC)."]}}